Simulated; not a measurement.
{"formula": "Ag2InSe3", "space_group": "Fdd2", "property": "Bader charges", "method": {"name": "r²SCAN+rVV10, with Bader's analysis of the density", "program": "our DFT code", "known_error": "In our tests on over 100 crystals, our DFT code's and VASP's mean charges of an element differed by 0.01 e in the median, and by about 0.3 e at most, in perchlorates, where our DFT code's match a calculation with all the electrons."}, "notes": ["Sites are numbered by element in the order of the structure's list, and are given only where an element's atoms differ by 0.05 e or more.", "A Bader charge is not an oxidation state: in a salt it's usually smaller, and in an alloy it also counts how the atoms share the space.", "Our own script averages the atoms' charges, and gives any maximum of the density on a bond between two like atoms of a non-metal or metalloid to those atoms.", "Electrons between the atoms, as in an electride, count as an atom's unless the density has a maximum there."], "structure": {"cell": {"a": 8.464, "b": 25.432, "c": 11.949}, "sites": [["Ag", "8a", 0, 0, 0], ["Ag", "8a", 0, 0, 0.4973], ["Ag", "16b", 0.0029, 0.1667, 0.4935], ["In", "16b", 0.0112, 0.3325, 0.4964], ["Se", "16b", 0.0013, 0.2503, 0.8716], ["Se", "16b", 0.005, 0.4163, 0.3693], ["Se", "16b", 0.0074, 0.4172, 0.8742]], "relaxed_in": "r²SCAN+rVV10", "starting_structure": "a calculated one from the Alexandria database"}, "values": {"mean_charges_e": {"Ag": 0.35, "In": 1.12, "Se": -0.61}, "charges_of_unlike_sites_e": {"Se1": -0.56, "Se2": -0.71, "Se3": -0.55}, "mean_basin_volumes_Å3": {"Ag": 22.9, "In": 21.2, "Se": 31.2}}, "ground_state": {"method": "r²SCAN+rVV10", "program": "our DFT code", "energy_above_hull_meV_per_atom": 70, "magnetic_order": "none"}, "run_times": {"this_property": ["Our DFT code, r²SCAN+rVV10 single point with Bader charges (24 atoms, 135 k-points): 63 s on 16 vCPUs (AMD EPYC)."]}}